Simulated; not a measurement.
{"formula": "Sc4P2Se", "space_group": "R-3m", "property": "a calculation that gave no result", "of": {"calculation": "magnetocrystalline anisotropy", "settings": {"functional": "r2SCAN", "self-consistent": false}}, "method": {"name": "magnetocrystalline anisotropy, for the crystal as relaxed in r²SCAN", "program": "dft"}, "notes": ["The remaining notes are on the crystal's structure and ground state.", "r²SCAN can give a metal moments that are too large, or that the real one lacks, and can choose the wrong order."], "structure": {"cell": {"a": 3.73, "c": 36.287}, "sites": [["Sc", "6c", 0, 0, 0.1282], ["Sc", "6c", 0, 0, 0.2853], ["P", "6c", 0, 0, 0.4213], ["Se", "3a", 0, 0, 0]], "relaxed_in": "r²SCAN", "starting_structure": "a calculated one from the Alexandria database"}, "ground_state": {"method": "r²SCAN", "program": "dft", "energy_above_hull_meV_per_atom": 71, "magnetic_order": "antiferromagnetic"}, "notes_on_the_results": {"notes": ["The anisotropy is not settled, since the spins' response to spin–orbit coupling could not be solved."]}, "run_times": {"this_calculation": ["r²SCAN single point with force-theorem magnetic anisotropy, stopped by an error, 2 runs (14 atoms, 169 k-points, spin-polarised): 51 to 95 s each on 16 vCPUs (Intel Xeon)."]}}